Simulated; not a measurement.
{"material": "ZrSi₂ on H-terminated diamond(110)", "family": "contacts to diamond", "design": {"semiconductor": "diamond", "face": "(110)", "contact": "ZrSi2", "termination": "H"}, "name": "ZrSi₂ on H-terminated diamond(110)", "semiconductor": "diamond", "semiconductor_face": "(110)", "contact": "ZrSi2", "contact_structure": "C49", "contact_space_group": "Cmcm", "spin": "none, so any magnetic order is left out", "terminating_element": "H", "segregated_element": null, "method": "Periodic cells of alternating semiconductor and contact, each with two interfaces and its own orientation of the contact, which takes the strain. The learned potential PET-MAD chose each cell's endings and arrangement. Our DFT code then relaxed all but the semiconductor's middle in r²SCAN (PAW, 480 eV). A barrier joins r²SCAN's Fermi level to the bulk's HSE06 band edges through the electrostatic potential in that middle, with spin–orbit coupling in the valence edge. It and the interface energy are means of the cell's two interfaces. The interface energy is against the bulk semiconductor and the strained contact, whose strain energy is the learned potential's, at the chemical potentials given, which are in the middle of any range that is left free, and against the pure element for any added atoms. That with no reservoir has each cell at the potentials that favour it least, of those that the two crystals allow. A relaxation has settled once its forces are under 0.12 eV/Å and the next step promises under 0.03 eV, or once they are under 0.35 eV/Å and two steps have gained under 0.03 eV.", "check_against_measurements": {"summary": "This method failed its comparison with measurements on such contacts. Against published hole barriers of 38 contacts on bare or terminated diamond, it was 0.62 eV off (root mean square), and 0.31 eV too high on average. The difference between two contacts or terminations was 0.66 eV off, which ties with the 0.67 eV of predicting none. Compounds and interface energies are unchecked. That comparison came before terminated faces were made to keep their order, and a rerun of most of those cases was no better. The calculated gap is 5.30 eV, against a measured 5.47 (as quoted by Baumann and Nemanich, Journal of Applied Physics 83, 2072, 1998). So these values are this method's, and aren't known to be a real contact's.", "properties": {}}, "notes": ["every interface is clean and at 0 K; the search lets the outer 3 to 4 Å of each crystal mix, which for a reactive metal can take up most or all of the contact, as that may be only 11 Å thick", "the search is short and can miss the lowest arrangement, and the barriers have no image lowering or band bending", "the k-mesh is shifted to leave out the zone's centre, so states at a band's very edge aren't sampled; a negative barrier means that the Fermi level lies in the band, and its size is rough", "VASP supplied the band edges' small steps from the k-mesh to the true extrema, and the spin–orbit shift", "each face has one terminating atom for each of its outer atoms, and the search favoured arrangements that keep that layer on it under the contact"], "electron_barrier_eV": 4.23, "hole_barrier_eV": 1.07, "hse06_band_gap_eV": 5.3, "interface_energy_J_per_m2": 0.66, "interface_energy_with_no_reservoir_J_per_m2": 1.26, "values_are": "means over the cells", "cells_without_a_result": 0, "barrier_standard_error_eV": 0.08, "barrier_standard_error_is": "from the 0.14 eV by which such a contact's cells usually scatter", "chemical_potentials_against_the_elements_eV": {"C": 0.0, "Zr": -0.99, "Si": -0.5}, "cells": [{"contact_face": "(010)", "contact_strains_percent": [2.4, -2.9], "area_angstrom2": 53.8, "formula": "C192H24Si40Zr24", "electron_barrier_eV": 4.31, "hole_barrier_eV": 0.99, "interface_energy_J_per_m2": 0.58, "k_mesh": [4, 4, 1], "largest_force_eV_per_angstrom": 0.122, "relaxation_settled": true, "thickest_mixed_layer_angstrom": 0.0, "contact_atoms": 64, "contact_atoms_over_3.6_angstrom_from_the_semiconductors": 64, "structure_from_the_learned_potential": {"lattice_angstrom": [[0.0, 7.121, 0.0], [-7.553, 0.0, 0.0], [0.57, -0.761, 44.221]], "species": ["Zr", "Zr", "Zr", "Zr", "Si", "Si", "Si", "Si", "Si", "Si", "Si", "Si", "Zr", "Zr", "Zr", "Zr", "H", "H", "H", "H", "H", "H", "H", "H", "H", "H", "H", "H", "C", "C", "C", "C", "C", "C", "C", "C", "C", "C", "C", "C", "C", "C", "C", "C", "C", "C", "C", "C", "C", "C", "C", "C", "C", "C", "C", "C", "C", "C", "C", "C", "C", "C", "C", "C", "C", "C", "C", "C", "C", "C", "C", "C", "C", "C", "C", "C", "C", "C", "C", "C", "C", "C", "C", "C", "C", "C", "C", "C", "C", "C", "C", "C", "C", "C", "C", "C", "C", "C", "C", "C", "C", "C", "C", "C", "C", "C", "C", "C", "C", "C", "C", "C", "C", "C", "C", "C", "C", "C", "C", "C", "C", "C", "C", "C", "C", "C", "C", "C", "C", "C", "C", "C", "C", "C", "C", "C", "C", "C", "C", "C", "C", "C", "C", "C", "C", "C", "C", "C", "C", "C", "C", "C", "C", "C", "C", "C", "C", "C", "C", "C", "C", "C", "C", "C", "C", "C", "C", "C", "C", "C", "C", "C", "C", "C", "C", "C", "C", "C", "C", "C", "C", "C", "C", "C", "C", "C", "C", "C", "C", "C", "C", "C", "C", "C", "C", "C", "C", "C", "C", "C", "C", "C", "C", "C", "C", "C", "C", "C", "C", "C", "C", "C", "C", "C", "C", "C", "C", "C", "C", "C", "H", "H", "H", "H", "H", "H", "H", "H", "H", "H", "H", "H", "Zr", "Zr", "Zr", "Zr", "Si", "Si", "Si", "Si", "Si", "Si", "Si", "Si", "Zr", "Zr", "Zr", "Zr", "Si", "Si", "Si", "Si", "Si", "Si", "Si", "Si", "Zr", "Zr", "Zr", "Zr", "Si", "Si", "Si", "Si", "Si", "Si", "Si", "Si", "Zr", "Zr", "Zr", "Zr", "Si", "Si", "Si", "Si", "Si", "Si", "Si", "Si"], "cartesian_positions_angstrom": [[-5.618, 1.214, -16.212], [-1.851, 1.214, -16.212], [-5.616, 4.775, -16.212], [-1.853, 4.775, -16.212], [-7.512, 6.554, -15.33], [-7.512, 2.996, -15.33], [-3.735, 6.557, -15.277], [-3.735, 2.992, -15.277], [-7.512, 1.212, -13.673], [-7.512, 4.772, -13.669], [-3.735, 4.772, -13.567], [-3.735, 1.211, -13.554], [-5.626, 6.553, -13.27], [-5.626, 2.992, -13.27], [-1.843, 2.992, -13.269], [-1.843, 6.553, -13.268], [-7.554, 6.797, -10.342], [-1.254, 4.783, -10.34], [-6.283, 4.774, -10.339], [-2.523, 3.244, -10.329], [-5.032, 3.258, -10.325], [-5.036, 6.817, -10.331], [-2.517, 6.802, -10.333], [-1.258, 1.212, -10.335], [-7.557, 3.248, -10.339], [-6.288, 1.21, -10.338], [-3.786, 4.759, -10.322], [-3.779, 1.205, -10.32], [-2.521, 2.648, -9.402], [-3.781, 5.356, -9.408], [-0.0, 6.212, -9.412], [-5.04, 2.65, -9.405], [-1.259, 1.802, -9.408], [-1.259, 5.364, -9.408], [-6.296, 5.359, -9.411], [-7.554, 2.655, -9.414], [-5.038, 6.21, -9.41], [-3.781, 1.8, -9.405], [-6.297, 1.8, -9.412], [-2.521, 6.207, -9.405], [-2.519, 3.566, -8.178], [-5.038, 3.568, -8.181], [-1.26, 4.448, -8.181], [-2.519, 0.002, -8.18], [-3.778, 4.448, -8.178], [-1.26, 0.887, -8.179], [-3.778, 0.888, -8.179], [-7.554, 0.002, -8.182], [-7.555, 3.564, -8.183], [-5.039, 0.003, -8.179], [-6.297, 4.448, -8.181], [-6.297, 0.889, -8.185], [-2.52, 6.23, -6.919], [-5.036, 2.672, -6.92], [-1.261, 1.782, -6.919], [-5.039, 6.229, -6.919], [-7.554, 6.232, -6.922], [-2.52, 2.672, -6.918], [-0.001, 2.671, -6.923], [-6.294, 1.78, -6.924], [-3.779, 5.339, -6.919], [-1.259, 5.341, -6.922], [-3.779, 1.779, -6.919], [-6.298, 5.339, -6.922], [-2.518, 0.002, -5.663], [-5.036, 3.563, -5.661], [-5.036, 0.0, -5.662], [-6.295, 4.452, -5.664], [-1.258, 0.891, -5.661], [0.0, -0.001, -5.662], [-3.777, 0.891, -5.66], [-6.295, 0.892, -5.664], [-3.777, 4.452, -5.661], [0.0, 3.562, -5.664], [-2.519, 3.561, -5.659], [-1.26, 4.453, -5.662], [-3.78, 1.783, -4.403], [-5.034, 6.232, -4.404], [-6.295, 1.78, -4.405], [-5.039, 2.671, -4.404], [-1.257, 1.779, -4.402], [-2.516, 2.666, -4.403], [-2.519, 6.232, -4.406], [-7.553, 2.67, -4.406], [-0.0, 6.231, -4.403], [-3.777, 5.341, -4.403], [-6.294, 5.342, -4.406], [-1.26, 5.343, -4.402], [0.0, 0.0, -3.147], [-1.259, 4.451, -3.147], [0.0, 3.561, -3.147], [-1.259, 0.89, -3.147], [-5.036, 0.0, -3.147], [-6.294, 4.451, -3.147], [-5.036, 3.561, -3.147], [-6.294, 0.89, -3.147], [-2.518, 0.0, -3.147], [-3.777, 4.451, -3.147], [-2.518, 3.561, -3.147], [-3.777, 0.89, -3.147], [-6.294, 1.78, -1.888], [0.0, 6.231, -1.888], [-6.294, 5.341, -1.888], [0.0, 2.67, -1.888], [-3.777, 1.78, -1.888], [-5.036, 6.231, -1.888], [-3.777, 5.341, -1.888], [-5.036, 2.67, -1.888], [-1.259, 1.78, -1.888], [-2.518, 6.231, -1.888], [-1.259, 5.341, -1.888], [-2.518, 2.67, -1.888], [-5.036, 3.561, -0.629], [-6.294, 0.89, -0.629], [-5.036, 0.0, -0.629], [-6.294, 4.451, -0.629], [-2.518, 3.561, -0.629], [-3.777, 0.89, -0.629], [-2.518, 0.0, -0.629], [-3.777, 4.451, -0.629], [0.0, 3.561, -0.629], [-1.259, 0.89, -0.629], [0.0, 0.0, -0.629], [-1.259, 4.451, -0.629], [-3.777, 5.341, 0.629], [-5.036, 2.67, 0.629], [-3.777, 1.78, 0.629], [-5.036, 6.231, 0.629], [-1.259, 5.341, 0.629], [-2.518, 2.67, 0.629], [-1.259, 1.78, 0.629], [-2.518, 6.231, 0.629], [-6.294, 5.341, 0.629], [-7.553, 2.67, 0.629], [-6.294, 1.78, 0.629], [-7.553, 6.231, 0.629], [-2.518, 0.0, 1.888], [-3.777, 4.451, 1.888], [-2.518, 3.561, 1.888], [-3.777, 0.89, 1.888], [0.0, 0.0, 1.888], [-1.259, 4.451, 1.888], [0.0, 3.561, 1.888], [-1.259, 0.89, 1.888], [-5.036, 0.0, 1.888], [-6.294, 4.451, 1.888], [-5.036, 3.561, 1.888], [-6.294, 0.89, 1.888], [-1.259, 1.78, 3.147], [-2.518, 6.231, 3.147], [-1.259, 5.341, 3.147], [-2.518, 2.67, 3.147], [-6.294, 1.78, 3.147], [-7.553, 6.231, 3.147], [-6.294, 5.341, 3.147], [-7.553, 2.67, 3.147], [-3.777, 1.78, 3.147], [-5.036, 6.231, 3.147], [-3.777, 5.341, 3.147], [-5.036, 2.67, 3.147], [-2.517, 0.002, 4.402], [-5.036, 3.56, 4.401], [-1.26, 4.45, 4.402], [-3.778, 4.449, 4.401], [-7.554, 3.562, 4.402], [-0.001, 0.001, 4.402], [-5.035, -0.001, 4.404], [-6.294, 4.449, 4.402], [-3.777, 0.891, 4.404], [-6.294, 0.89, 4.404], [-2.518, 3.561, 4.402], [-1.259, 0.893, 4.405], [-2.517, 6.233, 5.659], [-1.26, 5.34, 5.661], [-5.037, 2.674, 5.661], [-7.553, 2.672, 5.659], [-6.296, 5.342, 5.658], [-3.776, 5.342, 5.657], [-0.002, 6.232, 5.659], [-3.779, 1.782, 5.663], [-6.294, 1.782, 5.66], [-2.52, 2.672, 5.659], [-5.036, 6.23, 5.662], [-1.26, 1.783, 5.663], [-3.778, 0.89, 6.92], [-1.258, 4.45, 6.918], [-7.552, 3.562, 6.917], [-3.777, 4.452, 6.916], [-2.519, 7.122, 6.918], [-6.294, 4.453, 6.917], [-6.294, 0.892, 6.918], [-7.552, 7.12, 6.919], [-2.518, 3.561, 6.918], [-5.036, 3.562, 6.921], [-5.036, 7.122, 6.92], [-1.258, 0.888, 6.917], [-0.002, 2.667, 8.174], [-3.776, 5.344, 8.176], [-2.515, 2.666, 8.174], [-2.518, 6.231, 8.177], [-1.261, 5.347, 8.174], [-6.293, 5.345, 8.176], [-5.034, 2.665, 8.178], [-3.775, 1.783, 8.177], [-6.295, 1.784, 8.178], [-0.001, 6.228, 8.177], [-5.034, 6.228, 8.179], [-1.258, 1.78, 8.179], [-7.552, 3.581, 9.4], [-6.291, 0.872, 9.405], [-3.776, 4.434, 9.406], [-3.779, 0.87, 9.402], [-2.518, 3.581, 9.399], [-1.258, 4.428, 9.396], [-5.036, 3.583, 9.403], [-2.518, 0.022, 9.404], [-5.035, 0.018, 9.407], [0.005, 0.019, 9.405], [-6.294, 4.434, 9.404], [-1.256, 0.866, 9.406], [-7.556, 2.984, 10.318], [-3.782, 1.462, 10.323], [-2.513, 2.987, 10.32], [-3.78, 5.03, 10.324], [-6.288, 1.468, 10.324], [0.003, 6.548, 10.327], [-6.293, 5.028, 10.324], [-2.513, 6.546, 10.322], [-5.035, 6.544, 10.335], [-1.26, 5.019, 10.327], [-5.037, 2.991, 10.334], [-1.255, 1.458, 10.336], [-5.056, 4.016, 13.334], [-1.28, 0.456, 13.335], [-1.28, 4.016, 13.337], [-5.056, 0.455, 13.335], [-3.168, 5.797, 13.683], [-6.944, 2.236, 13.678], [-6.944, 5.796, 13.697], [-3.168, 2.236, 13.701], [-3.167, 4.019, 15.373], [-3.167, 0.451, 15.372], [-6.943, 4.011, 15.37], [-6.943, 0.458, 15.37], [-1.28, 2.234, 16.277], [-5.052, 2.235, 16.276], [-1.275, 5.795, 16.277], [-5.057, 5.796, 16.276], [-3.168, 5.795, 18.404], [-6.944, 5.795, 18.405], [-3.167, 2.234, 18.405], [-6.944, 2.234, 18.404], [-1.278, 0.453, 18.424], [-5.055, 0.453, 18.423], [-1.278, 4.014, 18.424], [-5.055, 4.014, 18.423], [-3.166, 0.453, 20.573], [-6.943, 0.454, 20.573], [-3.166, 4.014, 20.573], [-6.943, 4.014, 20.573], [-1.278, 5.795, 21.356], [-5.055, 5.795, 21.356], [-1.278, 2.234, 21.356], [-5.055, 2.234, 21.356], [-1.277, 0.454, 22.932], [-5.054, 0.454, 22.932], [-1.277, 4.014, 22.932], [-5.054, 4.014, 22.932], [-6.942, 5.794, 23.714], [-3.165, 5.794, 23.711], [-6.942, 2.233, 23.714], [-3.165, 2.233, 23.711], [-1.279, 5.794, 25.862], [-5.053, 5.794, 25.862], [-1.279, 2.233, 25.862], [-5.053, 2.234, 25.862], [-6.942, 0.453, 25.884], [-3.165, 0.453, 25.881], [-6.942, 4.014, 25.884], [-3.165, 4.014, 25.881]]}, "structure_relaxed_in_r2scan": {"lattice_angstrom": [[0.0, 7.121, 0.0], [-7.553, 0.0, 0.0], [0.57, -0.678, 43.905]], "species": ["Zr", "Zr", "Zr", "Zr", "Si", "Si", "Si", "Si", "Si", "Si", "Si", "Si", "Zr", "Zr", "Zr", "Zr", "H", "H", "H", "H", "H", "H", "H", "H", "H", "H", "H", "H", "C", "C", "C", "C", "C", "C", "C", "C", "C", "C", "C", "C", "C", "C", "C", "C", "C", "C", "C", "C", "C", "C", "C", "C", "C", "C", "C", "C", "C", "C", "C", "C", "C", "C", "C", "C", "C", "C", "C", "C", "C", "C", "C", "C", "C", "C", "C", "C", "C", "C", "C", "C", "C", "C", "C", "C", "C", "C", "C", "C", "C", "C", "C", "C", "C", "C", "C", "C", "C", "C", "C", "C", "C", "C", "C", "C", "C", "C", "C", "C", "C", "C", "C", "C", "C", "C", "C", "C", "C", "C", "C", "C", "C", "C", "C", "C", "C", "C", "C", "C", "C", "C", "C", "C", "C", "C", "C", "C", "C", "C", "C", "C", "C", "C", "C", "C", "C", "C", "C", "C", "C", "C", "C", "C", "C", "C", "C", "C", "C", "C", "C", "C", "C", "C", "C", "C", "C", "C", "C", "C", "C", "C", "C", "C", "C", "C", "C", "C", "C", "C", "C", "C", "C", "C", "C", "C", "C", "C", "C", "C", "C", "C", "C", "C", "C", "C", "C", "C", "C", "C", "C", "C", "C", "C", "C", "C", "C", "C", "C", "C", "C", "C", "C", "C", "C", "C", "C", "C", "C", "C", "C", "C", "H", "H", "H", "H", "H", "H", "H", "H", "H", "H", "H", "H", "Zr", "Zr", "Zr", "Zr", "Si", "Si", "Si", "Si", "Si", "Si", "Si", "Si", "Zr", "Zr", "Zr", "Zr", "Si", "Si", "Si", "Si", "Si", "Si", "Si", "Si", "Zr", "Zr", "Zr", "Zr", "Si", "Si", "Si", "Si", "Si", "Si", "Si", "Si", "Zr", "Zr", "Zr", "Zr", "Si", "Si", "Si", "Si", "Si", "Si", "Si", "Si"], "cartesian_positions_angstrom": [[-5.624, 1.13, -16.044], [-1.85, 1.13, -16.044], [-5.621, 4.69, -16.043], [-1.853, 4.69, -16.043], [-7.513, 6.469, -15.166], [-7.513, 2.91, -15.166], [-3.737, 6.473, -15.114], [-3.737, 2.906, -15.114], [-7.513, 1.126, -13.475], [-7.514, 4.687, -13.473], [-3.737, 4.687, -13.361], [-3.737, 1.126, -13.347], [-5.628, 6.467, -13.101], [-5.628, 2.906, -13.102], [-1.846, 2.906, -13.101], [-1.846, 6.467, -13.101], [-7.55, 6.804, -10.34], [-1.247, 4.772, -10.336], [-6.302, 4.769, -10.338], [-2.528, 3.246, -10.339], [-5.025, 3.251, -10.342], [-5.025, 6.812, -10.342], [-2.528, 6.808, -10.341], [-1.247, 1.21, -10.336], [-7.55, 3.244, -10.34], [-6.302, 1.208, -10.339], [-3.777, 4.768, -10.336], [-3.777, 1.208, -10.335], [-2.517, 2.648, -9.414], [-3.777, 5.357, -9.417], [0.002, 6.216, -9.415], [-5.036, 2.65, -9.418], [-1.255, 1.8, -9.415], [-1.255, 5.362, -9.415], [-6.295, 5.36, -9.418], [-7.551, 2.655, -9.416], [-5.035, 6.211, -9.418], [-3.777, 1.796, -9.416], [-6.296, 1.798, -9.418], [-2.518, 6.21, -9.416], [-2.516, 3.565, -8.186], [-5.035, 3.566, -8.189], [-1.258, 4.45, -8.185], [-2.517, 0.005, -8.187], [-3.776, 4.449, -8.186], [-1.258, 0.89, -8.185], [-3.776, 0.888, -8.184], [-7.553, 0.005, -8.186], [-7.553, 3.565, -8.187], [-5.035, 0.006, -8.188], [-6.295, 4.45, -8.187], [-6.295, 0.889, -8.187], [-2.518, 6.232, -6.924], [-5.036, 2.671, -6.925], [-1.258, 1.781, -6.923], [-5.035, 6.233, -6.925], [-7.552, 6.233, -6.924], [-2.518, 2.671, -6.923], [0.001, 2.673, -6.924], [-6.294, 1.78, -6.925], [-3.777, 5.34, -6.924], [-1.258, 5.341, -6.923], [-3.777, 1.78, -6.923], [-6.294, 5.341, -6.924], [-2.518, 0.001, -5.665], [-5.034, 3.561, -5.666], [-5.034, 0.001, -5.666], [-6.293, 4.451, -5.665], [-1.259, 0.891, -5.665], [0.0, 0.0, -5.664], [-3.776, 0.892, -5.664], [-6.293, 0.891, -5.666], [-3.776, 4.452, -5.664], [0.0, 3.561, -5.666], [-2.518, 3.561, -5.665], [-1.259, 4.452, -5.664], [-3.777, 1.781, -4.406], [-5.035, 6.232, -4.406], [-6.294, 1.779, -4.406], [-5.036, 2.671, -4.406], [-1.257, 1.78, -4.406], [-2.517, 2.67, -4.406], [-2.517, 6.231, -4.406], [-7.552, 2.671, -4.406], [0.001, 6.231, -4.405], [-3.776, 5.341, -4.406], [-6.294, 5.341, -4.406], [-1.258, 5.341, -4.406], [0.0, 0.0, -3.147], [-1.259, 4.451, -3.147], [0.0, 3.561, -3.147], [-1.259, 0.89, -3.147], [-5.036, 0.0, -3.147], [-6.294, 4.451, -3.147], [-5.036, 3.561, -3.147], [-6.294, 0.89, -3.147], [-2.518, 0.0, -3.147], [-3.777, 4.451, -3.147], [-2.518, 3.561, -3.147], [-3.777, 0.89, -3.147], [-6.294, 1.78, -1.888], [0.0, 6.231, -1.888], [-6.294, 5.341, -1.888], [0.0, 2.67, -1.888], [-3.777, 1.78, -1.888], [-5.036, 6.231, -1.888], [-3.777, 5.341, -1.888], [-5.036, 2.67, -1.888], [-1.259, 1.78, -1.888], [-2.518, 6.231, -1.888], [-1.259, 5.341, -1.888], [-2.518, 2.67, -1.888], [-5.036, 3.561, -0.629], [-6.294, 0.89, -0.629], [-5.036, 0.0, -0.629], [-6.294, 4.451, -0.629], [-2.518, 3.561, -0.629], [-3.777, 0.89, -0.629], [-2.518, 0.0, -0.629], [-3.777, 4.451, -0.629], [0.0, 3.561, -0.629], [-1.259, 0.89, -0.629], [0.0, 0.0, -0.629], [-1.259, 4.451, -0.629], [-3.777, 5.341, 0.629], [-5.036, 2.67, 0.629], [-3.777, 1.78, 0.629], [-5.036, 6.231, 0.629], [-1.259, 5.341, 0.629], [-2.518, 2.67, 0.629], [-1.259, 1.78, 0.629], [-2.518, 6.231, 0.629], [-6.294, 5.341, 0.629], [-7.553, 2.67, 0.629], [-6.294, 1.78, 0.629], [-7.553, 6.231, 0.629], [-2.518, 0.0, 1.888], [-3.777, 4.451, 1.888], [-2.518, 3.561, 1.888], [-3.777, 0.89, 1.888], [0.0, 0.0, 1.888], [-1.259, 4.451, 1.888], [0.0, 3.561, 1.888], [-1.259, 0.89, 1.888], [-5.036, 0.0, 1.888], [-6.294, 4.451, 1.888], [-5.036, 3.561, 1.888], [-6.294, 0.89, 1.888], [-1.259, 1.78, 3.147], [-2.518, 6.231, 3.147], [-1.259, 5.341, 3.147], [-2.518, 2.67, 3.147], [-6.294, 1.78, 3.147], [-7.553, 6.231, 3.147], [-6.294, 5.341, 3.147], [-7.553, 2.67, 3.147], [-3.777, 1.78, 3.147], [-5.036, 6.231, 3.147], [-3.777, 5.341, 3.147], [-5.036, 2.67, 3.147], [-2.518, 0.001, 4.406], [-5.036, 3.56, 4.407], [-1.259, 4.451, 4.407], [-3.777, 4.451, 4.406], [-7.553, 3.56, 4.406], [-0.001, 0.001, 4.406], [-5.036, -0.001, 4.407], [-6.294, 4.451, 4.406], [-3.777, 0.89, 4.406], [-6.294, 0.89, 4.406], [-2.518, 3.56, 4.406], [-1.259, 0.891, 4.407], [-2.518, 6.232, 5.665], [-1.26, 5.341, 5.666], [-5.036, 2.67, 5.667], [-7.554, 2.67, 5.666], [-6.295, 5.341, 5.666], [-3.777, 5.341, 5.666], [-0.001, 6.232, 5.665], [-3.777, 1.78, 5.666], [-6.295, 1.779, 5.665], [-2.518, 2.67, 5.666], [-5.036, 6.232, 5.667], [-1.26, 1.779, 5.668], [-3.778, 0.892, 6.926], [-1.259, 4.45, 6.925], [-7.553, 3.559, 6.925], [-3.778, 4.452, 6.925], [-2.519, 7.12, 6.925], [-6.295, 4.453, 6.926], [-6.294, 0.892, 6.926], [-7.552, 7.12, 6.925], [-2.519, 3.56, 6.925], [-5.036, 3.56, 6.926], [-5.036, 7.12, 6.928], [-1.259, 0.889, 6.927], [-0.001, 2.667, 8.188], [-3.775, 5.344, 8.188], [-2.517, 2.667, 8.187], [-2.517, 6.229, 8.188], [-1.26, 5.343, 8.188], [-6.295, 5.344, 8.189], [-5.035, 2.668, 8.19], [-3.776, 1.783, 8.189], [-6.294, 1.785, 8.189], [-0.001, 6.228, 8.188], [-5.035, 6.227, 8.191], [-1.259, 1.781, 8.19], [-7.551, 3.577, 9.419], [-6.293, 0.875, 9.42], [-3.777, 4.434, 9.42], [-3.778, 0.873, 9.42], [-2.52, 3.578, 9.418], [-1.258, 4.429, 9.419], [-5.036, 3.581, 9.423], [-2.52, 0.019, 9.419], [-5.036, 0.019, 9.423], [0.004, 0.017, 9.42], [-6.295, 4.435, 9.421], [-1.257, 0.868, 9.421], [-7.544, 2.984, 10.339], [-3.771, 1.466, 10.341], [-2.527, 2.986, 10.339], [-3.771, 5.027, 10.34], [-6.3, 1.468, 10.341], [0.01, 6.546, 10.341], [-6.301, 5.028, 10.342], [-2.526, 6.547, 10.34], [-5.035, 6.539, 10.342], [-1.258, 5.028, 10.34], [-5.036, 2.981, 10.343], [-1.257, 1.468, 10.341], [-5.055, 4.012, 13.157], [-1.278, 0.452, 13.157], [-1.278, 4.013, 13.157], [-5.055, 0.451, 13.156], [-3.166, 5.792, 13.463], [-6.943, 2.232, 13.468], [-6.943, 5.793, 13.483], [-3.166, 2.232, 13.477], [-3.166, 4.016, 15.197], [-3.166, 0.449, 15.197], [-6.943, 4.009, 15.199], [-6.943, 0.456, 15.199], [-1.281, 2.231, 16.106], [-5.052, 2.233, 16.106], [-1.275, 5.792, 16.106], [-5.058, 5.794, 16.106], [-3.166, 5.793, 18.233], [-6.943, 5.793, 18.232], [-3.166, 2.232, 18.234], [-6.943, 2.232, 18.231], [-1.277, 0.452, 18.263], [-5.057, 0.452, 18.263], [-1.276, 4.012, 18.263], [-5.057, 4.013, 18.263], [-3.167, 0.452, 20.426], [-6.943, 0.452, 20.423], [-3.167, 4.013, 20.426], [-6.943, 4.012, 20.423], [-1.276, 5.793, 21.207], [-5.057, 5.793, 21.207], [-1.277, 2.232, 21.207], [-5.056, 2.232, 21.207], [-1.277, 0.452, 22.767], [-5.056, 0.452, 22.767], [-1.277, 4.012, 22.767], [-5.056, 4.012, 22.767], [-6.943, 5.793, 23.549], [-3.167, 5.793, 23.545], [-6.943, 2.232, 23.549], [-3.167, 2.232, 23.545], [-1.277, 5.792, 25.707], [-5.056, 5.792, 25.707], [-1.277, 2.232, 25.707], [-5.056, 2.232, 25.707], [-6.944, 0.452, 25.74], [-3.167, 0.452, 25.736], [-6.944, 4.012, 25.74], [-3.167, 4.012, 25.736]]}}, {"contact_face": "(010)", "contact_strains_percent": [3.0, -3.4], "area_angstrom2": 53.8, "formula": "C168H24Si40Zr24", "electron_barrier_eV": 4.2, "hole_barrier_eV": 1.1, "interface_energy_J_per_m2": 0.73, "k_mesh": [4, 4, 1], "largest_force_eV_per_angstrom": 0.235, "relaxation_settled": true, "thickest_mixed_layer_angstrom": 0.0, "contact_atoms": 64, "contact_atoms_over_3.6_angstrom_from_the_semiconductors": 64, "structure_from_the_learned_potential": {"lattice_angstrom": [[0.0, 7.121, 0.0], [-7.553, 0.0, 0.0], [2.936, 1.935, 41.59]], "species": ["Zr", "Zr", "Zr", "Zr", "Si", "Si", "Si", "Si", "Si", "Si", "Si", "Si", "Zr", "Zr", "Zr", "Zr", "H", "H", "H", "H", "H", "H", "H", "H", "H", "H", "H", "H", "C", "C", "C", "C", "C", "C", "C", "C", "C", "C", "C", "C", "C", "C", "C", "C", "C", "C", "C", "C", "C", "C", "C", "C", "C", "C", "C", "C", "C", "C", "C", "C", "C", "C", "C", "C", "C", "C", "C", "C", "C", "C", "C", "C", "C", "C", "C", "C", "C", "C", "C", "C", "C", "C", "C", "C", "C", "C", "C", "C", "C", "C", "C", "C", "C", "C", "C", "C", "C", "C", "C", "C", "C", "C", "C", "C", "C", "C", "C", "C", "C", "C", "C", "C", "C", "C", "C", "C", "C", "C", "C", "C", "C", "C", "C", "C", "C", "C", "C", "C", "C", "C", "C", "C", "C", "C", "C", "C", "C", "C", "C", "C", "C", "C", "C", "C", "C", "C", "C", "C", "C", "C", "C", "C", "C", "C", "C", "C", "C", "C", "C", "C", "C", "C", "C", "C", "C", "C", "C", "C", "C", "C", "C", "C", "C", "C", "C", "C", "C", "C", "C", "C", "C", "C", "C", "C", "C", "C", "C", "C", "C", "C", "C", "C", "C", "C", "C", "C", "H", "H", "H", "H", "H", "H", "H", "H", "H", "H", "H", "H", "Zr", "Zr", "Zr", "Zr", "Si", "Si", "Si", "Si", "Si", "Si", "Si", "Si", "Zr", "Zr", "Zr", "Zr", "Si", "Si", "Si", "Si", "Si", "Si", "Si", "Si", "Zr", "Zr", "Zr", "Zr", "Si", "Si", "Si", "Si", "Si", "Si", "Si", "Si", "Zr", "Zr", "Zr", "Zr", "Si", "Si", "Si", "Si", "Si", "Si", "Si", "Si"], "cartesian_positions_angstrom": [[-1.102, 2.978, -13.659], [-1.102, 6.538, -13.658], [-4.879, 2.978, -13.658], [-4.879, 6.538, -13.658], [-2.988, 4.76, -12.737], [-2.988, 1.2, -12.737], [-6.772, 4.76, -12.733], [-6.772, 1.199, -12.733], [-4.879, 1.202, -11.104], [-4.879, 4.762, -11.104], [-1.1, 4.761, -11.071], [-1.1, 1.201, -11.071], [-2.988, 2.982, -10.651], [-2.988, 6.543, -10.651], [-6.762, 6.542, -10.644], [-6.762, 2.981, -10.644], [-5.039, 6.784, -7.824], [-2.516, 3.256, -7.811], [-0.029, 3.263, -7.807], [-5.053, 3.236, -7.818], [-3.79, 4.766, -7.81], [-6.31, 1.213, -7.824], [-2.522, 6.811, -7.814], [-6.294, 4.772, -7.821], [-3.786, 1.215, -7.816], [-0.016, 6.802, -7.82], [-1.275, 1.199, -7.802], [-1.274, 4.778, -7.82], [-1.274, 1.798, -6.889], [-7.568, 2.649, -6.889], [-6.308, 1.798, -6.894], [-2.53, 2.649, -6.888], [-0.008, 6.208, -6.889], [-3.788, 5.36, -6.887], [-5.048, 6.21, -6.887], [-5.05, 2.65, -6.888], [-6.304, 5.36, -6.893], [-3.789, 1.803, -6.891], [-2.525, 6.208, -6.888], [-1.266, 5.354, -6.891], [-1.266, 0.887, -5.662], [-0.008, 3.568, -5.666], [-2.524, 0.004, -5.663], [-6.3, 0.885, -5.667], [-7.561, 0.003, -5.664], [-5.04, 0.004, -5.661], [-1.268, 4.449, -5.658], [-6.303, 4.449, -5.662], [-2.526, 3.566, -5.668], [-5.046, 3.566, -5.668], [-3.786, 4.447, -5.657], [-3.782, 0.89, -5.667], [-0.002, 2.671, -4.406], [-6.299, 1.781, -4.409], [-3.787, 5.343, -4.401], [-2.527, 6.229, -4.406], [-6.303, 5.343, -4.406], [-0.009, 6.231, -4.406], [-1.26, 1.785, -4.41], [-2.519, 2.673, -4.408], [-1.268, 5.34, -4.404], [-5.039, 2.669, -4.411], [-5.045, 6.231, -4.408], [-3.776, 1.783, -4.408], [0.0, 0.0, -3.147], [-1.259, 4.451, -3.147], [0.0, 3.561, -3.147], [-1.259, 0.89, -3.147], [-5.036, 0.0, -3.147], [-6.294, 4.451, -3.147], [-5.036, 3.561, -3.147], [-6.294, 0.89, -3.147], [-2.518, 0.0, -3.147], [-3.777, 4.451, -3.147], [-2.518, 3.561, -3.147], [-3.777, 0.89, -3.147], [-6.294, 1.78, -1.888], [0.0, 6.231, -1.888], [-6.294, 5.341, -1.888], [0.0, 2.67, -1.888], [-3.777, 1.78, -1.888], [-5.036, 6.231, -1.888], [-3.777, 5.341, -1.888], [-5.036, 2.67, -1.888], [-1.259, 1.78, -1.888], [-2.518, 6.231, -1.888], [-1.259, 5.341, -1.888], [-2.518, 2.67, -1.888], [-5.036, 3.561, -0.629], [-6.294, 0.89, -0.629], [-5.036, 0.0, -0.629], [-6.294, 4.451, -0.629], [-2.518, 3.561, -0.629], [-3.777, 0.89, -0.629], [-2.518, 0.0, -0.629], [-3.777, 4.451, -0.629], [0.0, 3.561, -0.629], [-1.259, 0.89, -0.629], [0.0, 0.0, -0.629], [-1.259, 4.451, -0.629], [-3.777, 5.341, 0.629], [-5.036, 2.67, 0.629], [-3.777, 1.78, 0.629], [-5.036, 6.231, 0.629], [-1.259, 5.341, 0.629], [-2.518, 2.67, 0.629], [-1.259, 1.78, 0.629], [-2.518, 6.231, 0.629], [-6.294, 5.341, 0.629], [-7.553, 2.67, 0.629], [-6.294, 1.78, 0.629], [-7.553, 6.231, 0.629], [-2.518, 0.0, 1.888], [-3.777, 4.451, 1.888], [-2.518, 3.561, 1.888], [-3.777, 0.89, 1.888], [0.0, 0.0, 1.888], [-1.259, 4.451, 1.888], [0.0, 3.561, 1.888], [-1.259, 0.89, 1.888], [-5.036, 0.0, 1.888], [-6.294, 4.451, 1.888], [-5.036, 3.561, 1.888], [-6.294, 0.89, 1.888], [-1.259, 1.78, 3.147], [-2.518, 6.231, 3.147], [-1.259, 5.341, 3.147], [-2.518, 2.67, 3.147], [-6.294, 1.78, 3.147], [-7.553, 6.231, 3.147], [-6.294, 5.341, 3.147], [-7.553, 2.67, 3.147], [-3.777, 1.78, 3.147], [-5.036, 6.231, 3.147], [-3.777, 5.341, 3.147], [-5.036, 2.67, 3.147], [-5.035, -0.004, 4.41], [-2.516, 3.563, 4.402], [-1.26, 4.453, 4.406], [-7.55, -0.002, 4.41], [-2.52, 0.0, 4.408], [-3.779, 0.893, 4.411], [-5.034, 3.56, 4.407], [-6.295, 4.447, 4.405], [-1.257, 0.89, 4.409], [-3.775, 4.451, 4.408], [-7.557, 3.561, 4.406], [-6.291, 0.891, 4.408], [-2.52, 2.672, 5.658], [-5.035, 6.23, 5.67], [-1.26, 5.343, 5.664], [-2.516, 6.234, 5.669], [-6.292, 5.339, 5.662], [-5.038, 2.673, 5.665], [0.002, 6.229, 5.666], [-3.78, 1.784, 5.666], [-1.26, 1.782, 5.668], [-3.774, 5.342, 5.664], [-6.295, 1.78, 5.667], [-7.553, 2.672, 5.664], [-2.517, 3.562, 6.917], [-5.037, 3.559, 6.922], [-2.522, 7.127, 6.92], [-3.78, 4.454, 6.923], [-3.781, 0.898, 6.921], [-1.257, 4.454, 6.923], [-6.294, 4.452, 6.92], [-7.552, 3.558, 6.923], [-0.0, -0.001, 6.921], [-1.259, 0.891, 6.923], [-5.037, 7.123, 6.923], [-6.296, 0.892, 6.924], [-5.034, 2.665, 8.181], [-2.518, 2.673, 8.181], [-3.773, 1.786, 8.181], [0.001, 2.665, 8.18], [-2.52, 6.235, 8.179], [-3.778, 5.351, 8.181], [-1.263, 5.352, 8.182], [-5.038, 6.231, 8.184], [-7.554, 6.23, 8.18], [-6.295, 5.347, 8.181], [-1.261, 1.788, 8.181], [-6.292, 1.784, 8.186], [-5.033, 3.578, 9.407], [-3.779, 0.878, 9.412], [-1.26, 4.432, 9.406], [-5.034, 0.021, 9.413], [-6.294, 4.431, 9.409], [-1.256, 0.873, 9.409], [-3.778, 4.434, 9.403], [-0.002, 3.576, 9.41], [-6.295, 0.869, 9.412], [-2.521, 3.583, 9.41], [-2.519, 0.025, 9.409], [-7.552, 0.019, 9.409], [0.001, 2.978, 10.323], [0.0, 6.54, 10.32], [-3.778, 1.461, 10.345], [-5.028, 2.979, 10.328], [-1.253, 5.042, 10.328], [-5.037, 6.547, 10.336], [-6.3, 5.046, 10.33], [-6.302, 1.478, 10.336], [-1.247, 1.486, 10.33], [-3.774, 5.023, 10.331], [-2.518, 6.55, 10.332], [-2.525, 2.987, 10.333], [-5.727, 4.908, 13.167], [-5.727, 1.347, 13.168], [-1.95, 1.347, 13.17], [-1.95, 4.907, 13.17], [-0.062, 6.687, 13.586], [-0.062, 3.127, 13.585], [-3.838, 3.127, 13.618], [-3.838, 6.688, 13.618], [-5.727, 6.69, 15.254], [-5.727, 3.129, 15.254], [-1.943, 6.69, 15.256], [-1.943, 3.129, 15.256], [-3.836, 4.909, 16.178], [-3.836, 1.349, 16.178], [-0.058, 4.909, 16.179], [-0.058, 1.349, 16.179], [-5.725, 1.35, 18.295], [-5.725, 4.911, 18.295], [-1.948, 1.35, 18.295], [-1.948, 4.911, 18.295], [-0.058, 3.13, 18.334], [-0.058, 6.691, 18.334], [-3.835, 3.13, 18.334], [-3.835, 6.691, 18.334], [-5.722, 3.13, 20.471], [-5.722, 6.691, 20.471], [-1.946, 3.13, 20.471], [-1.946, 6.691, 20.471], [-0.058, 1.351, 21.295], [-0.058, 4.912, 21.295], [-3.834, 1.351, 21.295], [-3.834, 4.912, 21.295], [-5.721, 1.353, 22.814], [-5.721, 4.913, 22.814], [-1.945, 1.353, 22.814], [-1.945, 4.913, 22.814], [-0.055, 6.694, 23.64], [-0.055, 3.133, 23.64], [-3.832, 6.694, 23.64], [-3.832, 3.133, 23.64], [-5.722, 6.694, 25.778], [-5.722, 3.133, 25.778], [-1.946, 6.694, 25.778], [-1.946, 3.133, 25.778], [-0.056, 1.353, 25.815], [-0.056, 4.913, 25.815], [-3.833, 1.353, 25.815], [-3.833, 4.913, 25.814]]}, "structure_relaxed_in_r2scan": {"lattice_angstrom": [[0.0, 7.121, 0.0], [-7.553, 0.0, 0.0], [2.933, 1.938, 41.578]], "species": ["Zr", "Zr", "Zr", "Zr", "Si", "Si", "Si", "Si", "Si", "Si", "Si", "Si", "Zr", "Zr", "Zr", "Zr", "H", "H", "H", "H", "H", "H", "H", "H", "H", "H", "H", "H", "C", "C", "C", "C", "C", "C", "C", "C", "C", "C", "C", "C", "C", "C", "C", "C", "C", "C", "C", "C", "C", "C", "C", "C", "C", "C", "C", "C", "C", "C", "C", "C", "C", "C", "C", "C", "C", "C", "C", "C", "C", "C", "C", "C", "C", "C", "C", "C", "C", "C", "C", "C", "C", "C", "C", "C", "C", "C", "C", "C", "C", "C", "C", "C", "C", "C", "C", "C", "C", "C", "C", "C", "C", "C", "C", "C", "C", "C", "C", "C", "C", "C", "C", "C", "C", "C", "C", "C", "C", "C", "C", "C", "C", "C", "C", "C", "C", "C", "C", "C", "C", "C", "C", "C", "C", "C", "C", "C", "C", "C", "C", "C", "C", "C", "C", "C", "C", "C", "C", "C", "C", "C", "C", "C", "C", "C", "C", "C", "C", "C", "C", "C", "C", "C", "C", "C", "C", "C", "C", "C", "C", "C", "C", "C", "C", "C", "C", "C", "C", "C", "C", "C", "C", "C", "C", "C", "C", "C", "C", "C", "C", "C", "C", "C", "C", "C", "C", "C", "H", "H", "H", "H", "H", "H", "H", "H", "H", "H", "H", "H", "Zr", "Zr", "Zr", "Zr", "Si", "Si", "Si", "Si", "Si", "Si", "Si", "Si", "Zr", "Zr", "Zr", "Zr", "Si", "Si", "Si", "Si", "Si", "Si", "Si", "Si", "Zr", "Zr", "Zr", "Zr", "Si", "Si", "Si", "Si", "Si", "Si", "Si", "Si", "Zr", "Zr", "Zr", "Zr", "Si", "Si", "Si", "Si", "Si", "Si", "Si", "Si"], "cartesian_positions_angstrom": [[-1.102, 2.974, -13.623], [-1.102, 6.535, -13.623], [-4.878, 2.974, -13.622], [-4.878, 6.535, -13.622], [-2.985, 4.754, -12.718], [-2.985, 1.193, -12.719], [-6.772, 4.754, -12.718], [-6.772, 1.194, -12.718], [-4.878, 1.192, -11.114], [-4.878, 4.75, -11.112], [-1.102, 4.753, -11.077], [-1.102, 1.19, -11.078], [-2.989, 2.971, -10.642], [-2.991, 6.532, -10.641], [-6.766, 6.532, -10.641], [-6.768, 2.971, -10.641], [-5.036, 6.804, -7.814], [-2.518, 3.245, -7.824], [-0.012, 3.238, -7.824], [-5.039, 3.242, -7.82], [-3.785, 4.767, -7.82], [-6.292, 1.204, -7.817], [-2.516, 6.804, -7.82], [-6.294, 4.765, -7.813], [-3.79, 1.207, -7.815], [-0.01, 6.807, -7.817], [-1.259, 1.21, -7.82], [-1.257, 4.765, -7.815], [-1.261, 1.792, -6.896], [-7.557, 2.646, -6.897], [-6.298, 1.794, -6.896], [-2.521, 2.646, -6.9], [-0.002, 6.205, -6.895], [-3.782, 5.352, -6.897], [-5.036, 6.208, -6.894], [-5.041, 2.649, -6.898], [-6.294, 5.355, -6.892], [-3.783, 1.796, -6.894], [-2.522, 6.202, -6.897], [-1.261, 5.353, -6.896], [-1.262, 0.885, -5.662], [-0.003, 3.561, -5.667], [-2.523, 0.004, -5.67], [-6.299, 0.887, -5.665], [-7.556, 0.003, -5.669], [-5.042, 0.003, -5.668], [-1.262, 4.443, -5.665], [-6.298, 4.445, -5.664], [-2.522, 3.561, -5.668], [-5.04, 3.56, -5.666], [-3.782, 4.444, -5.665], [-3.784, 0.885, -5.663], [0.002, 2.668, -4.403], [-6.291, 1.779, -4.404], [-3.777, 5.34, -4.407], [-2.517, 6.23, -4.404], [-6.296, 5.34, -4.405], [-0.002, 6.23, -4.404], [-1.258, 1.78, -4.402], [-2.518, 2.668, -4.403], [-1.26, 5.339, -4.405], [-5.033, 2.669, -4.401], [-5.036, 6.23, -4.404], [-3.776, 1.778, -4.404], [0.0, 0.0, -3.147], [-1.259, 4.451, -3.147], [0.0, 3.561, -3.147], [-1.259, 0.89, -3.147], [-5.036, 0.0, -3.147], [-6.294, 4.451, -3.147], [-5.036, 3.561, -3.147], [-6.294, 0.89, -3.147], [-2.518, 0.0, -3.147], [-3.777, 4.451, -3.147], [-2.518, 3.561, -3.147], [-3.777, 0.89, -3.147], [-6.294, 1.78, -1.888], [0.0, 6.231, -1.888], [-6.294, 5.341, -1.888], [0.0, 2.67, -1.888], [-3.777, 1.78, -1.888], [-5.036, 6.231, -1.888], [-3.777, 5.341, -1.888], [-5.036, 2.67, -1.888], [-1.259, 1.78, -1.888], [-2.518, 6.231, -1.888], [-1.259, 5.341, -1.888], [-2.518, 2.67, -1.888], [-5.036, 3.561, -0.629], [-6.294, 0.89, -0.629], [-5.036, 0.0, -0.629], [-6.294, 4.451, -0.629], [-2.518, 3.561, -0.629], [-3.777, 0.89, -0.629], [-2.518, 0.0, -0.629], [-3.777, 4.451, -0.629], [0.0, 3.561, -0.629], [-1.259, 0.89, -0.629], [0.0, 0.0, -0.629], [-1.259, 4.451, -0.629], [-3.777, 5.341, 0.629], [-5.036, 2.67, 0.629], [-3.777, 1.78, 0.629], [-5.036, 6.231, 0.629], [-1.259, 5.341, 0.629], [-2.518, 2.67, 0.629], [-1.259, 1.78, 0.629], [-2.518, 6.231, 0.629], [-6.294, 5.341, 0.629], [-7.553, 2.67, 0.629], [-6.294, 1.78, 0.629], [-7.553, 6.231, 0.629], [-2.518, 0.0, 1.888], [-3.777, 4.451, 1.888], [-2.518, 3.561, 1.888], [-3.777, 0.89, 1.888], [0.0, 0.0, 1.888], [-1.259, 4.451, 1.888], [0.0, 3.561, 1.888], [-1.259, 0.89, 1.888], [-5.036, 0.0, 1.888], [-6.294, 4.451, 1.888], [-5.036, 3.561, 1.888], [-6.294, 0.89, 1.888], [-1.259, 1.78, 3.147], [-2.518, 6.231, 3.147], [-1.259, 5.341, 3.147], [-2.518, 2.67, 3.147], [-6.294, 1.78, 3.147], [-7.553, 6.231, 3.147], [-6.294, 5.341, 3.147], [-7.553, 2.67, 3.147], [-3.777, 1.78, 3.147], [-5.036, 6.231, 3.147], [-3.777, 5.341, 3.147], [-5.036, 2.67, 3.147], [-5.033, 0.0, 4.405], [-2.52, 3.561, 4.405], [-1.26, 4.451, 4.406], [-7.553, 0.0, 4.406], [-2.517, -0.0, 4.405], [-3.774, 0.892, 4.406], [-5.034, 3.56, 4.405], [-6.293, 4.45, 4.405], [-1.259, 0.891, 4.407], [-3.778, 4.452, 4.406], [-7.553, 3.562, 4.406], [-6.293, 0.89, 4.406], [-2.52, 2.674, 5.666], [-5.033, 6.235, 5.666], [-1.257, 5.342, 5.666], [-2.516, 6.233, 5.665], [-6.291, 5.342, 5.664], [-5.038, 2.673, 5.666], [0.002, 6.231, 5.666], [-3.779, 1.781, 5.666], [-1.262, 1.782, 5.666], [-3.775, 5.342, 5.666], [-6.296, 1.781, 5.665], [-7.555, 2.671, 5.665], [-2.518, 3.563, 6.925], [-5.036, 3.562, 6.927], [-2.519, 7.123, 6.924], [-3.777, 4.454, 6.927], [-3.779, 0.891, 6.926], [-1.257, 4.452, 6.926], [-6.294, 4.454, 6.926], [-7.552, 3.561, 6.924], [-0.001, -0.001, 6.926], [-1.259, 0.891, 6.926], [-5.039, 7.123, 6.926], [-6.298, 0.892, 6.926], [-5.033, 2.67, 8.188], [-2.517, 2.672, 8.188], [-3.774, 1.788, 8.187], [0.002, 2.668, 8.186], [-2.522, 6.236, 8.19], [-3.778, 5.35, 8.189], [-1.264, 5.35, 8.188], [-5.036, 6.234, 8.188], [-7.556, 6.23, 8.188], [-6.295, 5.35, 8.189], [-1.259, 1.787, 8.189], [-6.291, 1.786, 8.19], [-5.034, 3.581, 9.417], [-3.774, 0.878, 9.418], [-1.261, 4.434, 9.416], [-5.03, 0.02, 9.42], [-6.295, 4.432, 9.416], [-1.261, 0.873, 9.42], [-3.777, 4.438, 9.419], [-0.002, 3.58, 9.416], [-6.293, 0.869, 9.418], [-2.52, 3.58, 9.419], [-2.52, 0.019, 9.424], [-7.555, 0.019, 9.418], [-0.002, 2.996, 10.337], [-0.002, 6.557, 10.34], [-3.774, 1.468, 10.343], [-5.027, 2.994, 10.338], [-1.251, 5.032, 10.34], [-5.025, 6.555, 10.343], [-6.304, 5.03, 10.34], [-6.3, 1.468, 10.342], [-1.253, 1.47, 10.345], [-3.777, 5.028, 10.343], [-2.524, 6.555, 10.347], [-2.526, 2.993, 10.341], [-5.723, 4.902, 13.169], [-5.723, 1.341, 13.169], [-1.946, 1.341, 13.169], [-1.946, 4.902, 13.169], [-0.058, 6.682, 13.604], [-0.058, 3.121, 13.604], [-3.835, 3.121, 13.641], [-3.835, 6.682, 13.642], [-5.729, 6.686, 15.246], [-5.728, 3.125, 15.246], [-1.941, 6.686, 15.246], [-1.941, 3.125, 15.246], [-3.835, 4.907, 16.15], [-3.834, 1.346, 16.15], [-0.058, 4.907, 16.151], [-0.058, 1.346, 16.151], [-5.723, 1.349, 18.278], [-5.723, 4.909, 18.278], [-1.946, 1.349, 18.278], [-1.946, 4.909, 18.278], [-0.058, 3.128, 18.316], [-0.058, 6.689, 18.316], [-3.834, 3.128, 18.315], [-3.834, 6.689, 18.315], [-5.722, 3.13, 20.456], [-5.722, 6.691, 20.456], [-1.946, 3.13, 20.456], [-1.946, 6.691, 20.456], [-0.057, 1.35, 21.314], [-0.057, 4.911, 21.314], [-3.834, 1.35, 21.314], [-3.834, 4.911, 21.314], [-5.722, 1.351, 22.792], [-5.722, 4.912, 22.792], [-1.946, 1.351, 22.792], [-1.946, 4.912, 22.792], [-0.057, 6.692, 23.65], [-0.057, 3.132, 23.65], [-3.834, 6.692, 23.65], [-3.834, 3.132, 23.65], [-5.722, 6.693, 25.791], [-5.722, 3.132, 25.791], [-1.946, 6.693, 25.791], [-1.946, 3.132, 25.791], [-0.057, 1.352, 25.828], [-0.057, 4.912, 25.828], [-3.833, 1.352, 25.828], [-3.834, 4.912, 25.828]]}}, {"contact_face": "(010)", "contact_strains_percent": [2.7, -3.2], "area_angstrom2": 53.8, "formula": "C168H24Si40Zr24", "electron_barrier_eV": 4.18, "hole_barrier_eV": 1.12, "interface_energy_J_per_m2": 0.68, "k_mesh": [6, 4, 1], "largest_force_eV_per_angstrom": 0.109, "relaxation_settled": true, "thickest_mixed_layer_angstrom": 0.0, "contact_atoms": 64, "contact_atoms_over_3.6_angstrom_from_the_semiconductors": 64, "structure_from_the_learned_potential": {"lattice_angstrom": [[5.035, 0.0, 0.0], [0.0, 10.682, 0.0], [1.174, -0.515, 41.537]], "species": ["Zr", "Zr", "Zr", "Zr", "Si", "Si", "Si", "Si", "Si", "Si", "Si", "Si", "Zr", "Zr", "Zr", "Zr", "H", "H", "H", "H", "H", "H", "H", "H", "H", "H", "H", "H", "C", "C", "C", "C", "C", "C", "C", "C", "C", "C", "C", "C", "C", "C", "C", "C", "C", "C", "C", "C", "C", "C", "C", "C", "C", "C", "C", "C", "C", "C", "C", "C", "C", "C", "C", "C", "C", "C", "C", "C", "C", "C", "C", "C", "C", "C", "C", "C", "C", "C", "C", "C", "C", "C", "C", "C", "C", "C", "C", "C", "C", "C", "C", "C", "C", "C", "C", "C", "C", "C", "C", "C", "C", "C", "C", "C", "C", "C", "C", "C", "C", "C", "C", "C", "C", "C", "C", "C", "C", "C", "C", "C", "C", "C", "C", "C", "C", "C", "C", "C", "C", "C", "C", "C", "C", "C", "C", "C", "C", "C", "C", "C", "C", "C", "C", "C", "C", "C", "C", "C", "C", "C", "C", "C", "C", "C", "C", "C", "C", "C", "C", "C", "C", "C", "C", "C", "C", "C", "C", "C", "C", "C", "C", "C", "C", "C", "C", "C", "C", "C", "C", "C", "C", "C", "C", "C", "C", "C", "C", "C", "C", "C", "C", "C", "C", "C", "C", "C", "H", "H", "H", "H", "H", "H", "H", "H", "H", "H", "H", "H", "Zr", "Zr", "Zr", "Zr", "Si", "Si", "Si", "Si", "Si", "Si", "Si", "Si", "Zr", "Zr", "Zr", "Zr", "Si", "Si", "Si", "Si", "Si", "Si", "Si", "Si", "Zr", "Zr", "Zr", "Zr", "Si", "Si", "Si", "Si", "Si", "Si", "Si", "Si", "Zr", "Zr", "Zr", "Zr", "Si", "Si", "Si", "Si", "Si", "Si", "Si", "Si"], "cartesian_positions_angstrom": [[0.685, 1.913, -14.901], [3.204, 9.927, -14.9], [3.206, 4.585, -14.898], [0.684, 7.254, -14.898], [3.199, 7.261, -13.983], [0.691, 4.579, -13.981], [0.686, 9.926, -13.978], [3.201, 1.917, -13.976], [4.464, 5.918, -12.366], [4.462, 0.578, -12.346], [1.947, 3.25, -12.326], [1.942, 8.589, -12.334], [4.46, 8.592, -11.911], [1.946, 0.58, -11.906], [1.949, 5.916, -11.91], [4.468, 3.239, -11.906], [2.524, 6.553, -9.08], [3.789, 8.595, -9.075], [1.267, 1.464, -9.08], [0.015, 2.978, -9.076], [2.528, 10.106, -9.079], [3.782, 5.023, -9.076], [1.272, 5.023, -9.078], [0.014, 10.111, -9.079], [0.014, 6.552, -9.077], [1.263, 8.592, -9.076], [2.534, 2.994, -9.068], [3.789, 1.456, -9.076], [2.526, 7.148, -8.151], [3.79, 7.989, -8.153], [1.267, 7.997, -8.155], [0.009, 3.585, -8.152], [1.27, 4.432, -8.15], [2.53, 3.584, -8.146], [3.787, 4.434, -8.15], [1.269, 0.868, -8.153], [2.528, 0.02, -8.153], [0.013, 7.14, -8.153], [3.788, 0.867, -8.15], [0.011, 0.017, -8.153], [2.527, 6.229, -6.925], [3.784, 8.905, -6.926], [0.007, 2.666, -6.927], [1.268, 8.904, -6.923], [0.008, 6.228, -6.925], [1.268, 1.786, -6.925], [2.529, 2.668, -6.919], [1.268, 5.344, -6.921], [2.527, 9.789, -6.924], [3.785, 5.344, -6.921], [3.786, 1.781, -6.923], [0.008, 9.788, -6.923], [0.007, 7.117, -5.664], [2.522, 7.121, -5.665], [1.263, 8.014, -5.664], [0.007, 3.557, -5.666], [3.783, 8.01, -5.666], [1.265, 0.892, -5.665], [2.526, 3.559, -5.661], [1.265, 4.45, -5.663], [3.784, 0.888, -5.664], [2.523, 10.68, -5.664], [0.008, 10.678, -5.663], [3.784, 4.452, -5.662], [5.039, 6.231, -4.405], [3.782, 8.899, -4.406], [0.003, 2.669, -4.407], [1.263, 1.781, -4.406], [2.521, 6.232, -4.407], [1.263, 8.902, -4.406], [1.262, 5.342, -4.407], [3.78, 1.78, -4.407], [3.78, 5.343, -4.405], [0.004, 9.79, -4.406], [2.523, 9.79, -4.406], [2.522, 2.67, -4.405], [0.0, 7.121, -3.147], [3.777, 4.451, -3.147], [0.0, 0.0, -3.147], [3.777, 8.011, -3.147], [0.0, 3.561, -3.147], [3.777, 0.89, -3.147], [2.518, 7.121, -3.147], [1.259, 4.451, -3.147], [2.518, 0.0, -3.147], [1.259, 8.011, -3.147], [2.518, 3.561, -3.147], [1.259, 0.89, -3.147], [1.259, 8.902, -1.888], [0.0, 6.231, -1.888], [1.259, 1.78, -1.888], [0.0, 9.792, -1.888], [1.259, 5.341, -1.888], [0.0, 2.67, -1.888], [3.777, 8.902, -1.888], [2.518, 6.231, -1.888], [3.777, 1.78, -1.888], [2.518, 9.792, -1.888], [3.777, 5.341, -1.888], [2.518, 2.67, -1.888], [2.518, 0.0, -0.629], [1.259, 8.011, -0.629], [2.518, 3.561, -0.629], [1.259, 0.89, -0.629], [2.518, 7.121, -0.629], [1.259, 4.451, -0.629], [0.0, 0.0, -0.629], [3.777, 8.011, -0.629], [0.0, 3.561, -0.629], [3.777, 0.89, -0.629], [0.0, 7.121, -0.629], [3.777, 4.451, -0.629], [3.777, 1.78, 0.629], [2.518, 9.792, 0.629], [3.777, 5.341, 0.629], [2.518, 2.67, 0.629], [3.777, 8.902, 0.629], [2.518, 6.231, 0.629], [1.259, 1.78, 0.629], [0.0, 9.792, 0.629], [1.259, 5.341, 0.629], [0.0, 2.67, 0.629], [1.259, 8.902, 0.629], [0.0, 6.231, 0.629], [0.0, 3.561, 1.888], [3.777, 0.89, 1.888], [0.0, 7.121, 1.888], [3.777, 4.451, 1.888], [0.0, 0.0, 1.888], [3.777, 8.011, 1.888], [2.518, 3.561, 1.888], [1.259, 0.89, 1.888], [2.518, 7.121, 1.888], [1.259, 4.451, 1.888], [2.518, 0.0, 1.888], [1.259, 8.011, 1.888], [1.259, 5.341, 3.147], [0.0, 2.67, 3.147], [1.259, 8.902, 3.147], [0.0, 6.231, 3.147], [1.259, 1.78, 3.147], [0.0, 9.792, 3.147], [3.777, 5.341, 3.147], [2.518, 2.67, 3.147], [3.777, 8.902, 3.147], [2.518, 6.231, 3.147], [3.777, 1.78, 3.147], [2.518, 9.792, 3.147], [3.774, 0.889, 4.405], [5.033, 7.122, 4.404], [5.033, 3.561, 4.406], [1.255, 4.451, 4.405], [2.515, -0.001, 4.406], [3.773, 8.011, 4.407], [2.514, 3.56, 4.408], [1.257, 0.889, 4.408], [3.773, 4.45, 4.407], [1.256, 8.012, 4.408], [2.514, 7.122, 4.406], [-0.003, -0.001, 4.407], [3.77, 1.776, 5.665], [5.028, 2.67, 5.663], [2.512, 2.669, 5.663], [5.031, 6.231, 5.659], [2.514, 9.792, 5.663], [1.254, 5.339, 5.663], [2.513, 6.231, 5.662], [1.255, 8.901, 5.666], [1.253, 1.779, 5.666], [3.772, 8.899, 5.668], [3.771, 5.338, 5.666], [5.03, 9.793, 5.667], [2.511, 3.56, 6.922], [3.77, 0.884, 6.923], [1.253, 4.445, 6.919], [5.03, 7.121, 6.919], [1.251, 0.885, 6.926], [5.029, 3.559, 6.925], [2.511, 7.121, 6.923], [2.509, -0.0, 6.923], [1.254, 8.007, 6.924], [3.77, 8.004, 6.928], [5.029, 0.002, 6.928], [3.77, 4.444, 6.926], [1.249, 5.362, 8.145], [1.252, 1.805, 8.152], [2.514, 2.646, 8.148], [2.511, 9.777, 8.159], [3.769, 1.795, 8.152], [5.028, 6.213, 8.149], [5.026, 9.775, 8.156], [2.508, 6.208, 8.151], [5.025, 2.645, 8.153], [1.251, 8.928, 8.148], [3.768, 8.926, 8.151], [3.769, 5.364, 8.15], [1.248, 4.772, 9.068], [-0.002, 6.806, 9.069], [3.762, 1.202, 9.071], [2.522, 3.234, 9.073], [1.248, 1.194, 9.075], [5.025, 3.236, 9.082], [2.509, 6.812, 9.076], [2.517, 10.363, 9.087], [3.759, 8.329, 9.078], [5.032, 10.37, 9.084], [1.249, 8.336, 9.072], [3.773, 4.766, 9.078], [1.858, 1.392, 11.903], [1.849, 6.75, 11.905], [4.371, 4.07, 11.905], [4.369, 9.414, 11.91], [4.362, 6.743, 12.325], [4.374, 1.404, 12.32], [1.849, 9.414, 12.351], [1.852, 4.073, 12.36], [0.59, 5.412, 13.976], [3.118, 2.731, 13.976], [3.112, 8.073, 13.981], [0.594, 0.072, 13.98], [0.597, 2.74, 14.895], [3.11, 5.406, 14.896], [0.594, 8.08, 14.896], [3.113, 0.066, 14.896], [1.858, 1.403, 17.026], [4.375, 9.414, 17.027], [1.856, 6.744, 17.026], [4.375, 4.074, 17.026], [1.857, 4.07, 17.036], [4.376, 1.4, 17.036], [1.857, 9.411, 17.036], [4.374, 6.74, 17.036], [3.116, 2.736, 19.187], [0.598, 0.066, 19.187], [3.116, 8.077, 19.187], [0.598, 5.406, 19.187], [0.598, 2.737, 19.998], [3.116, 0.066, 19.997], [0.598, 8.078, 19.998], [3.116, 5.407, 19.998], [1.856, 1.399, 21.538], [4.374, 9.41, 21.538], [1.856, 6.74, 21.538], [4.374, 4.07, 21.538], [4.375, 1.4, 22.347], [1.857, 9.411, 22.347], [4.374, 6.74, 22.348], [1.857, 4.07, 22.348], [0.601, 0.066, 24.499], [3.119, 8.077, 24.5], [0.601, 5.406, 24.5], [3.119, 2.736, 24.5], [0.601, 2.732, 24.507], [3.118, 0.062, 24.506], [0.6, 8.074, 24.507], [3.118, 5.402, 24.507]]}, "structure_relaxed_in_r2scan": {"lattice_angstrom": [[5.035, 0.0, 0.0], [0.0, 10.682, 0.0], [1.175, -0.514, 41.534]], "species": ["Zr", "Zr", "Zr", "Zr", "Si", "Si", "Si", "Si", "Si", "Si", "Si", "Si", "Zr", "Zr", "Zr", "Zr", "H", "H", "H", "H", "H", "H", "H", "H", "H", "H", "H", "H", "C", "C", "C", "C", "C", "C", "C", "C", "C", "C", "C", "C", "C", "C", "C", "C", "C", "C", "C", "C", "C", "C", "C", "C", "C", "C", "C", "C", "C", "C", "C", "C", "C", "C", "C", "C", "C", "C", "C", "C", "C", "C", "C", "C", "C", "C", "C", "C", "C", "C", "C", "C", "C", "C", "C", "C", "C", "C", "C", "C", "C", "C", "C", "C", "C", "C", "C", "C", "C", "C", "C", "C", "C", "C", "C", "C", "C", "C", "C", "C", "C", "C", "C", "C", "C", "C", "C", "C", "C", "C", "C", "C", "C", "C", "C", "C", "C", "C", "C", "C", "C", "C", "C", "C", "C", "C", "C", "C", "C", "C", "C", "C", "C", "C", "C", "C", "C", "C", "C", "C", "C", "C", "C", "C", "C", "C", "C", "C", "C", "C", "C", "C", "C", "C", "C", "C", "C", "C", "C", "C", "C", "C", "C", "C", "C", "C", "C", "C", "C", "C", "C", "C", "C", "C", "C", "C", "C", "C", "C", "C", "C", "C", "C", "C", "C", "C", "C", "C", "H", "H", "H", "H", "H", "H", "H", "H", "H", "H", "H", "H", "Zr", "Zr", "Zr", "Zr", "Si", "Si", "Si", "Si", "Si", "Si", "Si", "Si", "Zr", "Zr", "Zr", "Zr", "Si", "Si", "Si", "Si", "Si", "Si", "Si", "Si", "Zr", "Zr", "Zr", "Zr", "Si", "Si", "Si", "Si", "Si", "Si", "Si", "Si", "Zr", "Zr", "Zr", "Zr", "Si", "Si", "Si", "Si", "Si", "Si", "Si", "Si"], "cartesian_positions_angstrom": [[0.682, 1.912, -14.886], [3.201, 9.927, -14.886], [3.203, 4.585, -14.886], [0.681, 7.253, -14.886], [3.196, 7.26, -13.975], [0.689, 4.578, -13.973], [0.684, 9.925, -13.969], [3.198, 1.917, -13.967], [4.461, 5.918, -12.354], [4.458, 0.577, -12.332], [1.945, 3.25, -12.309], [1.938, 8.589, -12.318], [4.456, 8.59, -11.897], [1.941, 0.579, -11.89], [1.945, 5.917, -11.898], [4.464, 3.242, -11.893], [2.52, 6.557, -9.087], [3.758, 8.585, -9.086], [1.246, 1.469, -9.081], [0.002, 2.983, -9.084], [2.514, 10.1, -9.081], [3.773, 5.027, -9.08], [1.244, 5.015, -9.086], [-0.008, 10.117, -9.084], [-0.012, 6.545, -9.079], [1.259, 8.582, -9.082], [2.504, 2.991, -9.082], [3.771, 1.454, -9.082], [2.509, 7.143, -8.158], [3.77, 7.99, -8.16], [1.25, 7.995, -8.159], [-0.007, 3.582, -8.159], [1.253, 4.431, -8.158], [2.51, 3.577, -8.158], [3.768, 4.434, -8.159], [1.251, 0.87, -8.159], [2.511, 0.017, -8.16], [-0.006, 7.137, -8.159], [3.77, 0.871, -8.156], [-0.009, 0.017, -8.157], [2.512, 6.228, -6.929], [3.771, 8.904, -6.929], [-0.006, 2.666, -6.929], [1.253, 8.903, -6.927], [-0.007, 6.228, -6.927], [1.254, 1.782, -6.929], [2.511, 2.668, -6.927], [1.252, 5.344, -6.929], [2.511, 9.788, -6.928], [3.771, 5.343, -6.927], [3.769, 1.783, -6.926], [-0.005, 9.788, -6.928], [-0.004, 7.12, -5.665], [2.514, 7.121, -5.666], [1.255, 8.012, -5.665], [-0.004, 3.561, -5.666], [3.773, 8.011, -5.666], [1.254, 0.889, -5.666], [2.512, 3.56, -5.666], [1.254, 4.453, -5.665], [3.772, 0.891, -5.664], [2.514, 10.681, -5.666], [-0.006, 10.68, -5.665], [3.771, 4.451, -5.665], [5.033, 6.231, -4.406], [3.773, 8.902, -4.407], [-0.003, 2.67, -4.407], [1.256, 1.78, -4.407], [2.516, 6.231, -4.407], [1.256, 8.901, -4.406], [1.256, 5.341, -4.406], [3.774, 1.78, -4.406], [3.774, 5.34, -4.406], [-0.003, 9.792, -4.406], [2.514, 9.792, -4.406], [2.515, 2.671, -4.406], [0.0, 7.121, -3.147], [3.777, 4.451, -3.147], [0.0, 0.0, -3.147], [3.777, 8.011, -3.147], [0.0, 3.561, -3.147], [3.777, 0.89, -3.147], [2.518, 7.121, -3.147], [1.259, 4.451, -3.147], [2.518, 0.0, -3.147], [1.259, 8.011, -3.147], [2.518, 3.561, -3.147], [1.259, 0.89, -3.147], [1.259, 8.902, -1.888], [0.0, 6.231, -1.888], [1.259, 1.78, -1.888], [0.0, 9.792, -1.888], [1.259, 5.341, -1.888], [0.0, 2.67, -1.888], [3.777, 8.902, -1.888], [2.518, 6.231, -1.888], [3.777, 1.78, -1.888], [2.518, 9.792, -1.888], [3.777, 5.341, -1.888], [2.518, 2.67, -1.888], [2.518, 0.0, -0.629], [1.259, 8.011, -0.629], [2.518, 3.561, -0.629], [1.259, 0.89, -0.629], [2.518, 7.121, -0.629], [1.259, 4.451, -0.629], [0.0, 0.0, -0.629], [3.777, 8.011, -0.629], [0.0, 3.561, -0.629], [3.777, 0.89, -0.629], [0.0, 7.121, -0.629], [3.777, 4.451, -0.629], [3.777, 1.78, 0.629], [2.518, 9.792, 0.629], [3.777, 5.341, 0.629], [2.518, 2.67, 0.629], [3.777, 8.902, 0.629], [2.518, 6.231, 0.629], [1.259, 1.78, 0.629], [0.0, 9.792, 0.629], [1.259, 5.341, 0.629], [0.0, 2.67, 0.629], [1.259, 8.902, 0.629], [0.0, 6.231, 0.629], [0.0, 3.561, 1.888], [3.777, 0.89, 1.888], [0.0, 7.121, 1.888], [3.777, 4.451, 1.888], [0.0, 0.0, 1.888], [3.777, 8.011, 1.888], [2.518, 3.561, 1.888], [1.259, 0.89, 1.888], [2.518, 7.121, 1.888], [1.259, 4.451, 1.888], [2.518, 0.0, 1.888], [1.259, 8.011, 1.888], [1.259, 5.341, 3.147], [0.0, 2.67, 3.147], [1.259, 8.902, 3.147], [0.0, 6.231, 3.147], [1.259, 1.78, 3.147], [0.0, 9.792, 3.147], [3.777, 5.341, 3.147], [2.518, 2.67, 3.147], [3.777, 8.902, 3.147], [2.518, 6.231, 3.147], [3.777, 1.78, 3.147], [2.518, 9.792, 3.147], [3.779, 0.891, 4.406], [5.038, 7.122, 4.406], [5.038, 3.56, 4.407], [1.262, 4.451, 4.406], [2.519, 0.001, 4.406], [3.779, 8.013, 4.407], [2.52, 3.56, 4.405], [1.26, 0.891, 4.406], [3.779, 4.451, 4.406], [1.261, 8.013, 4.407], [2.52, 7.122, 4.406], [0.002, 0.001, 4.406], [3.781, 1.779, 5.666], [5.04, 2.67, 5.666], [2.523, 2.671, 5.664], [5.038, 6.232, 5.664], [2.521, 9.793, 5.664], [1.262, 5.34, 5.664], [2.522, 6.231, 5.665], [1.262, 8.901, 5.666], [1.263, 1.78, 5.666], [3.78, 8.901, 5.666], [3.78, 5.34, 5.665], [5.039, 9.792, 5.664], [2.521, 3.563, 6.927], [3.781, 0.888, 6.928], [1.264, 4.449, 6.927], [5.04, 7.123, 6.926], [1.265, 0.886, 6.93], [5.041, 3.564, 6.929], [2.522, 7.126, 6.929], [2.524, 0.002, 6.928], [1.262, 8.009, 6.928], [3.782, 8.008, 6.928], [5.04, 0.004, 6.927], [3.78, 4.446, 6.928], [1.264, 5.357, 8.158], [1.265, 1.8, 8.162], [2.524, 2.655, 8.159], [2.523, 9.774, 8.159], [3.781, 1.796, 8.16], [5.042, 6.215, 8.159], [5.042, 9.776, 8.16], [2.523, 6.211, 8.16], [5.04, 2.65, 8.159], [1.265, 8.922, 8.157], [3.782, 8.92, 8.158], [3.784, 5.362, 8.157], [1.266, 4.767, 9.079], [-0.003, 6.8, 9.083], [3.789, 1.212, 9.084], [2.52, 3.246, 9.08], [1.255, 1.201, 9.087], [5.044, 3.237, 9.086], [2.534, 6.809, 9.085], [2.518, 10.358, 9.084], [3.781, 8.323, 9.08], [5.046, 10.374, 9.082], [1.266, 8.341, 9.085], [3.776, 4.776, 9.087], [1.86, 1.394, 11.893], [1.852, 6.747, 11.894], [4.374, 4.071, 11.894], [4.372, 9.414, 11.896], [4.368, 6.742, 12.31], [4.376, 1.403, 12.306], [1.853, 9.413, 12.338], [1.855, 4.072, 12.35], [0.591, 5.412, 13.971], [3.122, 2.73, 13.97], [3.116, 8.073, 13.972], [0.595, 0.072, 13.972], [0.6, 2.739, 14.885], [3.112, 5.405, 14.885], [0.597, 8.08, 14.885], [3.115, 0.065, 14.885], [1.859, 1.402, 17.015], [4.376, 9.414, 17.015], [1.857, 6.744, 17.015], [4.376, 4.073, 17.015], [1.858, 4.07, 17.027], [4.376, 1.4, 17.027], [1.858, 9.411, 17.027], [4.375, 6.741, 17.027], [3.116, 2.736, 19.184], [0.598, 0.066, 19.184], [3.116, 8.077, 19.184], [0.598, 5.407, 19.184], [0.598, 2.737, 19.997], [3.116, 0.066, 19.997], [0.598, 8.077, 19.997], [3.116, 5.407, 19.997], [1.857, 1.4, 21.537], [4.374, 9.412, 21.537], [1.856, 6.741, 21.537], [4.374, 4.071, 21.537], [4.375, 1.4, 22.35], [1.857, 9.412, 22.35], [4.375, 6.741, 22.35], [1.857, 4.071, 22.35], [0.6, 0.066, 24.507], [3.117, 8.078, 24.507], [0.6, 5.407, 24.507], [3.117, 2.736, 24.508], [0.6, 2.733, 24.519], [3.117, 0.064, 24.518], [0.599, 8.075, 24.518], [3.117, 5.404, 24.518]]}}], "notes_on_the_results": {"notes": ["the search could add or remove atoms at the chemical potentials given, as if from a reservoir, and the interface energy includes what that gained; had the two crystals been their only source, with pure elements left over, the same cells would give 1.26 J/m², or less if those elements reacted in turn"]}, "run_times": ["structure search with the learned potential PET-MAD, 6 runs (240 to 280 atoms): 1,257 to 2,174 s each on 16 vCPUs (AMD EPYC, Intel Xeon).", "r²SCAN relaxation in our DFT code, 3 runs (256 to 280 atoms): 234 to 352 s each on 16 vCPUs (AMD EPYC).", "r²SCAN single point in our DFT code, 3 runs (256 to 280 atoms): 495 to 2,527 s each on 16 vCPUs (AMD EPYC, Intel Xeon)."]}